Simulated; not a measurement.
{"formula": "KBaSiO3(OH)", "space_group": "P2_1", "property": "effective masses", "method": {"name": "r²SCAN without spin–orbit coupling or phonons, as the bare bands' conductivity masses, averaged over each edge's carriers at 300 K", "program": "The DFT code and BoltzTraP2 26.3.1", "known_error": "We have no test on bands as narrow as its holes', whose masses depend strongly on the functional, and whose real carriers often hop as small polarons, while in our tests the electrons' masses of 12 semiconductors were 8% off HSE06's."}, "notes": ["A carrier's mass is the harmonic mean over directions.", "The distance to the next band is the least at one k-point, among the states within 0.1 eV of the edge.", "The remaining notes are on the crystal's structure and ground state.", "The gap in r²SCAN is typically 20 to 30% too narrow, by our tests."], "structure": {"cell": {"a": 5.805, "b": 8.069, "c": 5.948, "beta": 118.6}, "sites": [["K", "2a", 0.1281, 0, 0.3014], ["Ba", "2a", 0.4811, 0.2534, 0.9989], ["H", "2a", 0.0129, 0.2836, 0.4459], ["Si", "2a", 0.2056, 0.5181, 0.3789], ["O", "2a", 0.009, 0.6746, 0.3283], ["O", "2a", 0.0143, 0.3436, 0.2988], ["O", "2a", 0.3436, 0.5171, 0.1989], ["O", "2a", 0.4109, 0.5007, 0.6821]], "relaxed_in": "r²SCAN", "starting_structure": "a calculated one from the Materials Project"}, "values": {"electron_mass_mₑ": 0.49, "electron_masses_by_direction_mₑ": {"at 15° from c": 0.47, "along b": 0.5, "at 15° from the normal to the bc plane": 0.51}, "electron_density_of_states_mass_mₑ": 0.49, "effective_density_of_conduction_states_at_300_K_per_cm3": 8.5e+18, "conduction_bottom_at": "Γ", "distance_to_the_next_conduction_band_eV": 1.18, "hole_mass_mₑ": 4.9, "hole_masses_by_direction_mₑ": {"along [10−1]": 3.5, "at 3° from [101]": 5.9, "along b": 6.2}, "hole_density_of_states_mass_mₑ": 4.6, "effective_density_of_valence_states_at_300_K_per_cm3": 2.4e+20, "valence_top_at": "Γ", "distance_to_the_next_valence_band_eV": 0.0}, "ground_state": {"method": "r²SCAN", "program": "dft", "energy_above_hull_meV_per_atom": 22, "magnetic_order": "none"}, "run_times": {"this_property": ["r²SCAN single point with band energies, 5 runs (16 atoms, 48 k-points): from 14 s (bands at 73 k-points) to 34 s (bands at 320 k-points) on 16 vCPUs (Intel Xeon), summing to 2.1 min.", "BoltzTraP2, band interpolation and Boltzmann transport (16 atoms, 6 bands, 459 irreducible k-points): 6 s on 4 vCPUs (AMD EPYC).", "Together these used 35 vCPU-minutes."]}}